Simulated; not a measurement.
{"film": "amorphous silicon oxycarbide with 9% C and no H", "guest": "Re", "method": "Plane-wave PAW DFT in our DFT code, at Γ, in fixed periodic cells with one added atom of the guest. Many starts were proposed by a learned potential, and r²SCAN found every structure here, with a cutoff of 330 eV, coarse grids and a held total spin. Energies are single points at those structures, with a free spin and the program's search for lower electronic states, in r²SCAN, r²SCAN+rVV10 and PBEsol at 570 eV, and in HSE06 and DD-PBE0 at 510 eV. (The cutoffs are smooth, and the program's warnings quote their upper ends, 10% higher.) Another method may prefer another site, spin or path than r²SCAN's. DD-PBE0 is PBE0 with 1/ε∞ of exact exchange, here 0.39. A full shell with a wide gap was tested for a magnetic state only in r²SCAN. There is no spin–orbit coupling, and no thermal or zero-point term. A cell's highest filled and lowest empty Kohn–Sham levels are given where they lie at the guest, shifted for its images, which can put them outside the gap.", "cells": "The film is modelled by 5 periodic cells, with no surface, which were chosen from 12 for a low energy and a wide gap. Each was built from chosen groups, with no dangling bond, by Wooten, Winer and Weaire's bond switching on our own rough springs, at a chosen 2.3 g/cm³, so its chemistry is assumed, and a deposited film has more defects. The learned potential PET-MAD-S 1.6 then relaxed each, with or without a brief anneal, and kept whichever of 50 or more local disturbances lowered it, and r²SCAN+rVV10 relaxed it to zero stress. This record uses 3 of them.", "check_against_measurements": "We found no measured energy of solution or charge level to check these against. Ten ions' bonds in silica, two silicate glasses and As₂Se₃ were a mean of 3.7% from those in X-ray absorption, and mostly too long, which missed our mark of 3%. The measured ions have compensating charges nearby, which these lack, and six are in a glass of another composition.", "known_errors": "Cells scatter by a median 0.14 eV, and in 10 trials another seed's first search moved the stablest energy by a mean of 0.15 eV (each about 6% of a typical one), and at worst by 0.65 eV. In cells four times as large, 9 energies at charge +1 moved by a mean of 0.02 eV (about 1%), 16 at +2 by 0.10 eV (2%), and 10 at higher charges by 0.25 eV (5%), and at worst by 0.53 eV. About a tenth of charged sites have a potential that is centred away from the guest, and can be further off. VASP's r²SCAN, at the same structures, differed from 21 energies of solution by a mean of 0.04 eV (1.5%). A search twice as hard found a site over 0.1 eV lower for 16 of 81 charges, and ended that much higher for 3. Real films have rarer and deeper sites, and other defects, than a few small cells do, and their density may differ.", "film_alone": {"atoms_in_a_cell": {"Si": 42, "C": 10, "O": 64}, "density_g_per_cm3": 2.38, "r²SCAN_permittivity_at_Γ_as_a_median_of_three_cells": {"static": 4.67, "optical": 2.57}, "gap_at_Γ_eV": {"r²SCAN": 5.34, "r²SCAN+rVV10": 5.29, "PBEsol": 4.69, "HSE06": 6.15, "DD-PBE0": 8.11}}, "definitions": "An energy of solution is that of moving one atom from its own crystal (hcp Re, relaxed in each semilocal method on a dense mesh), or from the vacuum, to the lowest site found in a cell. Any electrons go to or from the middle of that method's gap. A real contact sets another Fermi level, and each eV higher adds the charge × 1 eV, so a negative energy needn't mean that the metal dissolves. A charge is the whole cell's, and needn't be the guest's oxidation state. Its images are corrected by Kumagai and Oba's scheme. Charges from 0 to +3 were tried. A learned potential relaxed over 100 starts in a cell, in its voids and its bonds, and at each charge r²SCAN relaxed the lowest few and some others. The guest replaces no atom, so a slow reaction with the film could end lower. A charge has values only if r²SCAN leaves no loose electron, hole or spin in the film in at least half of the cells, though the film's own bonds may take up or give a pair of electrons. A level under 0 or over the gap lies in a band. Two of the film's atoms count as bonded up to 0.33 Å over their covalent radii's sum, unless both are Si, Ge, B or P and they share two or more N, O or C neighbours. A bond is listed as broken or made only if their distance also changes by over 0.5 Å, and a metal's contacts with metals, Si or Ge aren't listed.", "stablest_charge_at_mid-gap": {"r²SCAN": "0", "r²SCAN+rVV10": "0", "PBEsol": "0", "HSE06": "0", "DD-PBE0": "0"}, "its_mean_energy_of_solution_eV": {"from_its_crystal": {"r²SCAN": 4.64, "r²SCAN+rVV10": 4.68, "PBEsol": 4.82}, "from_the_free_atom": {"r²SCAN": -2.86, "r²SCAN+rVV10": -3.28, "PBEsol": -3.96, "HSE06": -2.25, "DD-PBE0": -1.8}}, "references'_moments_μB": {"the_free_atom": 5.0}, "mean_charge_levels_over_the_valence_edge_eV": {"r²SCAN": {"+3/+2": 0.15, "+2/+1": 1.28, "+1/0": 2.17}, "r²SCAN+rVV10": {"+3/+2": 0.15, "+2/+1": 1.26, "+1/0": 2.17}, "PBEsol": {"+3/+2": -0.03, "+2/+1": 1.32, "+1/0": 1.76}, "HSE06": {"+3/+2": 0.74, "+2/+1": 1.75, "+1/0": 2.72}, "DD-PBE0": {"+3/+2": 1.86, "+2/+1": 2.65, "+1/0": 3.86}}, "methods_agree_on": {"the_stablest_charge": true, "the_sign_from_its_crystal": true, "the_sign_from_the_free_atom": true}, "by_charge": {"0": {"mean_from_its_crystal_eV": {"r²SCAN": 4.64, "r²SCAN+rVV10": 4.68, "PBEsol": 4.82}, "mean_from_the_free_atom_eV": {"r²SCAN": -2.86, "r²SCAN+rVV10": -3.28, "PBEsol": -3.96, "HSE06": -2.25, "DD-PBE0": -1.8}, "r²SCAN_lowest_sites": {"cell 1": {"from_its_crystal_eV": 4.35, "the_same_in_VASP_6.6.1_eV": 4.35, "film's_bonds_changed": {"broken": {"Si–C": 2, "Si–O": 1}, "made": {"Si–Si": 1, "Si–O": 1}}, "neighbours_Å": "O 1.93, C 2.23, C 2.27, Si 2.28, Si 2.46, Si 2.63", "guest's_Bader_charge_e": 0.17, "cell's_moment_μB": 1.0, "guest's_Hirshfeld_moment_μB": 0.73, "highest_filled_level": {"over_the_film's_valence_edge_eV": 2.29, "share_on_the_guest": 0.49}, "lowest_empty_level": {"over_the_film's_valence_edge_eV": 3.43, "share_on_the_guest": 0.58}, "atoms_within_3.6_Å_of_the_guest_xyz": "O 1.13 -1.44 -0.63; C -2.09 0.76 0.22; C -0.02 0.79 2.13; Si 1.58 1.65 -0.03; Si -0.01 1.74 -1.74; Si -1.75 0.24 1.95; O -1.43 -1.20 -2.18; O -1.83 -1.41 1.99; O 1.65 2.14 -1.60; O 2.81 1.37 0.98; Si -2.07 2.55 0.00; Si -0.04 2.60 2.02; O 2.27 -1.12 2.15; O -0.65 1.17 -3.13; O 0.08 -3.18 1.27; O 0.98 3.23 0.72; Si -0.68 -0.43 -3.41; Si 1.68 -2.73 -1.42"}, "cell 2": {"from_its_crystal_eV": 5.31, "film's_bonds_changed": {"broken": {"Si–O": 1, "Si–C": 2}, "made": {"Si–O": 1}}, "neighbours_Å": "O 1.94, C 2.25, C 2.27, Si 2.32, O 2.35, Si 2.47", "guest's_Bader_charge_e": 0.34, "cell's_moment_μB": 1.0, "guest's_Hirshfeld_moment_μB": 0.7, "highest_filled_level": {"over_the_film's_valence_edge_eV": 2.29, "share_on_the_guest": 0.59}, "lowest_empty_level": {"over_the_film's_valence_edge_eV": 3.57, "share_on_the_guest": 0.51}, "atoms_within_3.6_Å_of_the_guest_xyz": "O 0.12 1.35 1.39; C 0.56 -1.73 -1.33; C -2.20 0.27 0.49; Si -1.05 -0.05 -2.06; O 2.26 -0.45 0.45; Si 1.15 1.49 -1.61; Si -1.41 1.84 1.07; Si 2.27 -1.21 -1.07; Si -0.10 -2.87 -0.05; O -1.66 -2.58 0.39; C -0.29 1.50 -2.77; O 0.65 -2.84 1.39; Si -2.80 -1.47 0.77; C 2.61 0.26 -2.30; O -2.66 0.87 -2.16; C -1.67 3.13 -0.41"}, "cell 3": {"from_its_crystal_eV": 4.28, "film's_bonds_changed": {"broken": {"Si–C": 2}}, "neighbours_Å": "O 2.11, C 2.13, O 2.15, C 2.15, Si 2.58", "guest's_Bader_charge_e": 1.04, "cell's_moment_μB": 3.0, "guest's_Hirshfeld_moment_μB": 2.44, "highest_filled_level": {"over_the_film's_valence_edge_eV": 1.86, "share_on_the_guest": 0.39}, "lowest_empty_level": {"over_the_film's_valence_edge_eV": 3.81, "share_on_the_guest": 0.66}, "atoms_within_3.6_Å_of_the_guest_xyz": "O 1.77 -0.67 0.93; C 0.29 2.11 0.14; O -0.62 -2.05 0.09; C -2.10 0.02 -0.47; Si 0.59 -0.58 2.44; Si -2.29 -1.71 0.05; Si -0.12 2.09 1.96; O -1.71 1.61 2.02; Si -2.73 1.33 0.74; Si -2.10 0.52 -2.25; O 0.72 1.02 2.88; Si 2.30 -2.12 0.38; Si -0.98 2.83 -1.01; O -1.15 1.87 -2.34; O 1.94 -2.40 -1.17; Si 1.94 2.89 -0.01"}}}, "+1": {"mean_from_its_crystal_eV": {"r²SCAN": 5.14, "r²SCAN+rVV10": 5.16, "PBEsol": 5.41}, "mean_from_the_free_atom_eV": {"r²SCAN": -2.36, "r²SCAN+rVV10": -2.8, "PBEsol": -3.38, "HSE06": -1.9, "DD-PBE0": -1.61}, "r²SCAN_lowest_sites": {"cell 1": {"from_its_crystal_eV": 4.97, "the_same_in_VASP_6.6.1_eV": 4.96, "charge_correction_in_that_eV": 0.33, "film's_bonds_changed": {"broken": {"Si–C": 2, "Si–O": 1}, "made": {"Si–Si": 1, "Si–O": 1}}, "neighbours_Å": "O 1.90, C 2.19, C 2.25, Si 2.36, Si 2.54", "guest's_Bader_charge_e": 0.51, "cell's_moment_μB": 2.0, "guest's_Hirshfeld_moment_μB": 1.37, "highest_filled_level": {"over_the_film's_valence_edge_eV": 0.71, "share_on_the_guest": 0.46}, "lowest_empty_level": {"over_the_film's_valence_edge_eV": 1.96, "share_on_the_guest": 0.51}, "atoms_within_3.6_Å_of_the_guest_xyz": "O 1.16 -1.34 -0.67; C -2.04 0.77 0.21; C -0.02 0.80 2.10; Si 1.62 1.71 -0.01; Si 0.01 1.78 -1.81; Si -1.77 0.28 1.98; O -1.41 -1.17 -2.19; O -1.81 -1.37 1.96; O 1.68 2.06 -1.61; O 2.84 1.35 0.96; Si -2.05 2.57 -0.01; Si -0.04 2.63 2.03; O 2.30 -1.11 2.13; O 0.09 -3.13 1.22; O 0.99 3.21 0.69; O -0.64 1.18 -3.16; Si 1.70 -2.69 -1.43; Si -0.66 -0.43 -3.43; Si -3.56 0.03 -0.47; O 0.90 -0.78 -3.39"}, "cell 2": {"from_its_crystal_eV": 5.83, "charge_correction_in_that_eV": 0.27, "film's_bonds_changed": {"broken": {"Si–O": 1, "Si–C": 2}, "made": {"Si–O": 1}}, "neighbours_Å": "O 1.93, C 2.21, C 2.24, O 2.28, Si 2.37, Si 2.55", "guest's_Bader_charge_e": 0.6, "cell's_moment_μB": 2.0, "guest's_Hirshfeld_moment_μB": 1.46, "highest_filled_level": {"over_the_film's_valence_edge_eV": 0.76, "share_on_the_guest": 0.51}, "lowest_empty_level": {"over_the_film's_valence_edge_eV": 1.97, "share_on_the_guest": 0.59}, "atoms_within_3.6_Å_of_the_guest_xyz": "O 0.09 1.48 1.24; C 0.50 -1.70 -1.33; C -2.18 0.24 0.44; O 2.20 -0.41 0.42; Si -1.09 -0.04 -2.11; Si 1.16 1.54 -1.67; Si -1.49 1.87 1.06; Si 2.23 -1.19 -1.09; Si -0.16 -2.89 -0.06; O -1.72 -2.60 0.36; O 0.59 -2.79 1.36; C -0.33 1.51 -2.75; Si -2.85 -1.49 0.75; C 2.57 0.28 -2.32; O -2.69 0.86 -2.17"}, "cell 3": {"from_its_crystal_eV": 4.63, "charge_correction_in_that_eV": 0.36, "film's_bonds_changed": {"broken": {"Si–C": 2}}, "neighbours_Å": "C 2.11, C 2.12, O 2.15, O 2.16", "guest's_Bader_charge_e": 1.45, "cell's_moment_μB": 4.0, "guest's_Hirshfeld_moment_μB": 3.25, "highest_filled_level": {"over_the_film's_valence_edge_eV": 0.46, "share_on_the_guest": 0.47}, "lowest_empty_level": {"over_the_film's_valence_edge_eV": 2.39, "share_on_the_guest": 0.75}, "atoms_within_3.6_Å_of_the_guest_xyz": "C 0.27 2.08 0.24; C -2.09 0.00 -0.35; O -0.63 -2.02 0.38; O 1.79 -0.64 1.02; Si -2.30 -1.73 0.23; Si -0.16 2.02 2.06; O 0.66 0.81 2.79; Si -2.14 0.51 -2.15; O -1.17 1.85 -2.21; O -1.72 1.50 2.14; Si -1.01 2.83 -0.89; Si -2.76 1.30 0.86; Si 2.31 -2.16 0.53; O 1.91 -2.42 -1.01; Si 2.08 0.02 2.65; Si 1.94 2.88 0.13; O -1.49 -0.71 -3.10"}}}, "+2": {"mean_from_its_crystal_eV": {"r²SCAN": 6.53, "r²SCAN+rVV10": 6.54, "PBEsol": 6.43}, "mean_from_the_free_atom_eV": {"r²SCAN": -0.97, "r²SCAN+rVV10": -1.42, "PBEsol": -2.35, "HSE06": -0.58, "DD-PBE0": -0.21}, "r²SCAN_lowest_sites": {"cell 1": {"from_its_crystal_eV": 7.07, "the_same_in_VASP_6.6.1_eV": 7.09, "charge_correction_in_that_eV": 1.26, "film's_bonds_changed": {"broken": {"Si–C": 2, "Si–O": 1}, "made": {"Si–Si": 1, "Si–O": 1}}, "neighbours_Å": "O 1.86, C 2.10, C 2.12, Si 2.40, Si 2.63", "guest's_Bader_charge_e": 0.72, "cell's_moment_μB": 1.0, "guest's_Hirshfeld_moment_μB": 0.69, "highest_filled_level": {"over_the_film's_valence_edge_eV": -0.62, "share_on_the_guest": 0.47}, "lowest_empty_level": {"over_the_film's_valence_edge_eV": 0.52, "share_on_the_guest": 0.46}, "atoms_within_3.6_Å_of_the_guest_xyz": "O 1.12 -1.31 -0.69; C -1.98 0.71 0.06; C 0.05 0.73 1.99; Si 1.67 1.72 -0.10; Si -1.75 0.20 1.88; Si 0.05 1.81 -1.91; O -1.39 -1.19 -2.24; O -1.81 -1.42 1.88; O 1.71 2.03 -1.71; O 2.85 1.28 0.85; Si 0.01 2.60 1.95; Si -2.01 2.55 -0.12; O 2.35 -1.15 2.06; O 0.09 -3.15 1.16; O 1.03 3.19 0.61; O -0.64 1.15 -3.20; Si 1.70 -2.69 -1.49; Si -0.63 -0.46 -3.49"}, "cell 2": {"from_its_crystal_eV": 6.78, "charge_correction_in_that_eV": 1.15, "film's_bonds_changed": {"broken": {"Si–C": 3}, "made": {"Si–O": 2}}, "neighbours_Å": "C 2.04, C 2.12, C 2.15, Si 2.26, O 2.51", "guest's_Bader_charge_e": 0.64, "cell's_moment_μB": 1.0, "guest's_Hirshfeld_moment_μB": 0.75, "highest_filled_level": {"over_the_film's_valence_edge_eV": 0.09, "share_on_the_guest": 0.58}, "lowest_empty_level": {"over_the_film's_valence_edge_eV": 1.24, "share_on_the_guest": 0.59}, "atoms_within_3.6_Å_of_the_guest_xyz": "C -1.94 -0.52 -0.33; C 0.05 1.85 1.03; C 1.13 -1.83 -0.17; Si -0.13 -0.58 2.18; O -0.14 -0.80 -2.38; Si -1.75 -0.39 -2.17; O 2.87 0.45 -0.07; Si 0.62 -2.21 -1.91; Si 2.86 -1.19 0.04; O 1.72 2.28 -1.35; Si 1.01 3.06 -0.13; Si -1.84 2.45 1.14; O -1.76 1.24 -2.47; O 1.26 0.17 3.03; Si 0.59 -3.04 1.12; Si -2.55 -2.09 0.56; O 0.72 -2.04 2.60; Si 0.87 1.84 2.76; O -1.36 -0.45 3.17; Si -3.54 0.44 -0.05"}, "cell 3": {"from_its_crystal_eV": 5.75, "charge_correction_in_that_eV": 0.96, "film's_bonds_changed": {"broken": {"Si–C": 3}, "made": {"Si–O": 1}}, "neighbours_Å": "C 1.81, C 2.01, Si 2.43, Si 2.44, O 2.67", "guest's_Bader_charge_e": 0.14, "cell's_moment_μB": 1.0, "guest's_Hirshfeld_moment_μB": 0.72, "highest_filled_level": {"over_the_film's_valence_edge_eV": 0.25, "share_on_the_guest": 0.54}, "lowest_empty_level": {"over_the_film's_valence_edge_eV": 1.84, "share_on_the_guest": 0.53}, "atoms_within_3.6_Å_of_the_guest_xyz": "C 0.79 0.57 -1.52; C 1.71 -0.60 0.89; Si -0.07 2.39 0.41; Si -1.34 -1.61 -1.24; Si 2.42 -0.17 -0.84; O -0.23 0.40 2.63; Si 1.38 0.71 2.31; O -1.06 -2.03 1.71; C 1.51 2.38 1.48; Si -1.79 0.91 2.48; C -1.79 2.34 1.27; O -0.56 -3.00 -1.10; O -2.74 -1.73 -0.37; Si 1.79 -2.31 1.56; O -2.77 -0.20 1.83; O -2.45 1.74 -1.44; Si -2.59 -1.70 1.26; O -1.24 -1.34 -2.83; Si 0.55 1.23 -3.24; O 3.32 1.18 -0.65"}}}, "+3": {"mean_from_its_crystal_eV": {"r²SCAN": 9.05, "r²SCAN+rVV10": 9.03, "PBEsol": 8.81}, "mean_from_the_free_atom_eV": {"r²SCAN": 1.55, "r²SCAN+rVV10": 1.07, "PBEsol": 0.02, "HSE06": 1.75, "DD-PBE0": 1.98}, "r²SCAN_lowest_sites": {"cell 1": {"from_its_crystal_eV": 9.81, "the_same_in_VASP_6.6.1_eV": 9.86, "charge_correction_in_that_eV": 2.75, "film's_bonds_changed": {"broken": {"Si–C": 1, "Si–O": 2}, "made": {"Si–O": 2}}, "neighbours_Å": "O 1.82, O 1.83, O 2.10, C 2.14, Si 2.33", "guest's_Bader_charge_e": 1.43, "cell's_moment_μB": 2.0, "guest's_Hirshfeld_moment_μB": 1.33, "highest_filled_level": {"over_the_film's_valence_edge_eV": -1.21, "share_on_the_guest": 0.49}, "lowest_empty_level": {"over_the_film's_valence_edge_eV": 0.04, "share_on_the_guest": 0.56}, "atoms_within_3.6_Å_of_the_guest_xyz": "O -0.55 -1.40 -1.02; O -0.49 1.75 -0.21; O 1.92 0.68 -0.55; C 1.23 -0.69 1.61; Si -1.32 -0.13 1.92; Si 2.82 -0.27 0.56; O 0.68 1.02 -2.81; Si 0.33 -2.40 2.08; Si -0.92 -2.99 -0.70; Si 2.04 1.47 -2.04; O -0.53 0.96 3.06; O -0.36 -3.15 0.84; O -2.85 0.18 1.69; O -1.08 -1.55 2.82; Si -1.11 3.27 0.09; Si 1.21 0.30 3.30; O 2.28 -1.69 -2.09"}, "cell 2": {"from_its_crystal_eV": 9.38, "charge_correction_in_that_eV": 2.6, "film's_bonds_changed": {"broken": {"Si–C": 3}, "made": {"Si–O": 2}}, "neighbours_Å": "C 1.96, C 2.10, C 2.14, Si 2.35, O 2.46", "guest's_Bader_charge_e": 1.04, "cell's_moment_μB": 2.0, "guest's_Hirshfeld_moment_μB": 1.43, "highest_filled_level": {"over_the_film's_valence_edge_eV": -1.5, "share_on_the_guest": 0.42}, "lowest_empty_level": {"over_the_film's_valence_edge_eV": -0.28, "share_on_the_guest": 0.57}, "atoms_within_3.6_Å_of_the_guest_xyz": "C -1.87 -0.50 -0.27; C 0.08 1.82 1.04; C 1.18 -1.78 -0.12; Si -0.09 -0.61 2.27; O -0.08 -0.77 -2.34; Si -1.69 -0.36 -2.18; Si 0.68 -2.19 -1.89; O 2.95 0.45 -0.02; O 1.73 2.20 -1.32; Si 2.94 -1.19 0.07; Si 1.04 3.04 -0.13; O -1.70 1.26 -2.43; O 1.30 0.16 3.00; Si -1.82 2.47 1.17; Si 0.64 -3.05 1.15; Si -2.51 -2.12 0.60; O 0.77 -2.05 2.64; Si 0.92 1.84 2.77; O -1.34 -0.45 3.20; Si -3.53 0.47 0.00"}, "cell 3": {"from_its_crystal_eV": 7.97, "charge_correction_in_that_eV": 2.35, "film's_bonds_changed": {"broken": {"Si–C": 3}, "made": {"Si–O": 1}}, "neighbours_Å": "C 1.78, C 2.06, O 2.41, Si 2.47, O 2.49, Si 2.52, O 2.57", "guest's_Bader_charge_e": 0.52, "cell's_moment_μB": 0, "highest_filled_level": {"over_the_film's_valence_edge_eV": -1.38, "share_on_the_guest": 0.45}, "lowest_empty_level": {"over_the_film's_valence_edge_eV": 0.83, "share_on_the_guest": 0.48}, "atoms_within_3.6_Å_of_the_guest_xyz": "C 0.59 0.68 -1.54; C 1.84 -0.50 0.77; O -2.14 -0.03 1.10; Si -1.09 -1.63 -1.50; O -0.03 0.54 2.43; Si 0.09 2.51 0.21; O -0.77 -1.94 1.51; Si 2.46 -0.11 -0.93; Si 1.59 0.85 2.13; Si -1.57 1.09 2.19; Si -2.29 -1.70 0.94; O -2.49 -1.84 -0.67; C -1.60 2.54 1.05; C 1.66 2.50 1.27; O -0.25 -2.98 -1.34; Si 2.00 -2.22 1.41; O -2.31 1.87 -1.66; O -1.01 -1.29 -3.06"}}}}, "doubts": ["Some of these results are doubtful; see the notes after them."], "notes_on_the_results": {"doubts": ["No lower charge than the stablest was tried.", "At charge 0, the cells' sites rank quite differently in PBEsol than in r²SCAN, so the mean there is probably too high, and its levels unsure.", "At charge +1, the cells' sites rank quite differently in PBEsol than in r²SCAN, so the mean there is probably too high, and its levels unsure."]}, "run_times": ["relaxations with a learned potential, and not DFT, 24 runs (117 atoms): 4 to 22 s each on one shared H100.", "relaxations at each charge, in r²SCAN at the searches' cutoff, in our DFT code, 3 runs (117 atoms): 206 to 236 s each on one H100.", "single points in r²SCAN, then r²SCAN+rVV10, then PBEsol, with the search for lower states, in our DFT code, 15 runs (116 to 117 atoms): 46 to 585 s each on 8 vCPUs (AMD EPYC, AMD EPYC 9755).", "single points in HSE06, then DD-PBE0, with the search for lower states, in our DFT code, 3 runs (116 atoms): 15 to 24 s each on one H200.", "relaxations of the film with the guest taken out, in r²SCAN at the searches' cutoff, in our DFT code, 3 runs (116 atoms): 267 to 529 s each on 4 vCPUs (AMD EPYC 9755).", "single points in HSE06, then DD-PBE0, with the search for lower states, in our DFT code, 12 runs (117 atoms): 29 to 53 s each on one H100.", "single points in r²SCAN, with the search for lower states, in our DFT code (116 atoms): 299 s on 8 vCPUs (AMD EPYC 9755).", "the free atom in r²SCAN, in our DFT code (1 atoms): 25 s on 8 vCPUs (AMD EPYC).", "the free atom in r²SCAN+rVV10, in our DFT code (1 atoms): 38 s on 8 vCPUs (AMD EPYC).", "the free atom in PBEsol, in our DFT code (1 atoms): 18 s on 8 vCPUs (AMD EPYC).", "the free atom in HSE06, in our DFT code (1 atoms): 29 s on 8 vCPUs (AMD EPYC).", "the free atom in DD-PBE0, in our DFT code (1 atoms): 46 s on 8 vCPUs (AMD EPYC 9755).", "the guest's own crystal, relaxed in r²SCAN, in our DFT code (2 atoms): 18 s on 8 vCPUs (AMD EPYC).", "the guest's own crystal, relaxed in r²SCAN+rVV10, in our DFT code (2 atoms): 19 s on 8 vCPUs (AMD EPYC).", "the guest's own crystal, relaxed in PBEsol, in our DFT code (2 atoms): 13 s on 8 vCPUs (AMD EPYC)."]}